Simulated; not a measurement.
{"material": "amorphous Ta₀.₇Ho₀.₃O₂.₂ on GaN", "family": "amorphous insulators on GaN and silicon carbide", "design": {"channel": "GaN", "host": "Ta", "guest": "Ho", "share": 0.3, "nitrogen": 0}, "what": "one periodic stack of amorphous Ta₀.₇Ho₀.₃O₂.₂ and GaN(0001), with two interfaces", "formula": "Ga120Ho9Ta21H18N120O75", "method": "Quenched from the melt with the learned potential PET-MAD, and partly relaxed in r²SCAN (our DFT code) with the channel's inner planes held. The barriers use this stack's line-up, HSE06 edges for the channel, and dielectric-dependent PBE0 edges for the vibrating glass. The channel is two mirrored halves, whose backs are capped with hydrogen and face each other across a gap.", "check_against_measurements": {"summary": "Barriers for holes were compared with 18 photoemission values from three groups, mostly of simple oxides on GaN. A change of insulator within one group's values was 0.63 eV off, against 1.03 eV for predicting no change, but among the metal oxides alone it was hardly better than predicting no change. Barriers for electrons failed the same check (1.6 eV off, no better than no change), and oxynitrides, the interface's own dipole and the other properties are unchecked.", "properties": {"barrier for holes": {"bar": "missed, with an error in a change of 0.63 eV, where 0.5 was allowed and predicting no change gives 1.03", "least_change_taken_as_resolved": "0.65 eV"}}, "failed": {"barrier for electrons": "an error in a change of 1.63 eV, against a bar of 0.50 and 1.60 for predicting no change"}}, "known_limit": "Against 12 measured cases on GaN and SiC, ten of this method's conduction edges were within about 0.8 eV, as often high as low. MgO's was about 3 eV too low, and that of an oxide of Al and Ti 1.5 eV too high. So a change in the barrier for electrons between insulators was no better than predicting none. Where our DFT code holds a lanthanide's 4f shell in the core, it uses pslibrary's PAW files with an added f projector. That projector was set by agreement with VASP, so a repeat in VASP isn't wholly independent.", "caveats": ["The learned potential treated Ho as Y. DFT has Ho with its 4f shell in the core, so the edges leave out any 4f levels.", "By our own rule, a cell is partly crystallised if its cations' strongest Bragg peak is over half a perfect crystal's. Glassy ones have 0.15 to 0.4 of it, and some lie between.", "The hybrid's gaps of these glasses can miss those of real films by about 2 eV either way. Silica's is 9.9 eV against a measured 8.9 (Afanas'ev and Stesmans, 2000), and MgO's barriers on GaN are 2.3 eV for holes and 0.1 for electrons, against a measured 1.2 and 2.8 (Supardan and colleagues, 2019)."], "against_photoemission": "This very pair wasn't compared. In the check's Ta₂O₅ on GaN, the insulator's conduction edge over the channel's valence edge is 0.78 eV above one group's measured value, and the barrier for holes is 0.44 eV above one group's measured value. This design may miss by another amount.", "quench_ps": 13.8, "partly_crystallised": false, "strongest_bragg_peak_of_the_cations": 0.27, "barriers_ev": {"electrons": 1.544, "holes": 1.068}, "r2scan_gap_at_one_k_point_ev": 2.319, "largest_force_left_ev_angstrom": 0.056, "structure_from_learned_potential": {"lattice_angstrom": [[9.567, 5.524, 0.0], [-9.567, 5.524, 0.0], [0.0, 0.0, 45.212]], "sites_fractional": [["Ga", 0.0062, 0.4999, 0.6201], ["Ga", 0.1758, 0.8377, 0.6208], ["Ga", 0.0033, 0.9976, 0.6216], ["Ga", 0.1741, 0.3313, 0.6202], ["Ga", 0.3397, 0.6665, 0.6211], ["Ga", 0.3407, 0.1663, 0.6204], ["Ga", 0.502, 0.4985, 0.6193], ["Ga", 0.6735, 0.8309, 0.618], ["Ga", 0.5088, 0.9938, 0.6223], ["Ga", 0.6687, 0.3307, 0.6201], ["Ga", 0.8367, 0.6635, 0.6185], ["Ga", 0.838, 0.1666, 0.6251], ["N", 0.1726, 0.6686, 0.6074], ["N", 0.3452, 0.0012, 0.6067], ["N", 0.1701, 0.1601, 0.6064], ["N", 0.3357, 0.5003, 0.6057], ["N", 0.5055, 0.8303, 0.6054], ["N", 0.5046, 0.3324, 0.6058], ["N", 0.6706, 0.6627, 0.6053], ["N", 0.8397, 0.0024, 0.6074], ["N", 0.6722, 0.1648, 0.6079], ["N", 0.8368, 0.4969, 0.606], ["N", 0.0046, 0.8326, 0.6068], ["N", 0.0043, 0.3314, 0.6076], ["Ga", 0.1677, 0.6671, 0.5636], ["Ga", 0.3357, 0.0005, 0.5636], ["Ga", 0.167, 0.1654, 0.5633], ["Ga", 0.3333, 0.5003, 0.563], ["Ga", 0.5001, 0.8332, 0.5629], ["Ga", 0.5005, 0.3329, 0.5629], ["Ga", 0.6667, 0.6658, 0.5624], ["Ga", 0.8349, 0.0017, 0.5637], ["Ga", 0.6675, 0.1657, 0.5642], ["Ga", 0.8335, 0.4991, 0.5629], ["Ga", 0.001, 0.834, 0.5633], ["Ga", 0.9999, 0.3322, 0.564], ["N", 0.0, 0.5, 0.549], ["N", 0.1667, 0.8333, 0.549], ["N", 0.0, 0.0, 0.549], ["N", 0.1667, 0.3333, 0.549], ["N", 0.3333, 0.6667, 0.549], ["N", 0.3333, 0.1667, 0.549], ["N", 0.5, 0.5, 0.549], ["N", 0.6667, 0.8333, 0.549], ["N", 0.5, 0.0, 0.549], ["N", 0.6667, 0.3333, 0.549], ["N", 0.8333, 0.6667, 0.549], ["N", 0.8333, 0.1667, 0.549], ["Ga", 0.0, 0.5, 0.5057], ["Ga", 0.1667, 0.8333, 0.5057], ["Ga", 0.0, 0.0, 0.5057], ["Ga", 0.1667, 0.3333, 0.5057], ["Ga", 0.3333, 0.6667, 0.5057], ["Ga", 0.3333, 0.1667, 0.5057], ["Ga", 0.5, 0.5, 0.5057], ["Ga", 0.6667, 0.8333, 0.5057], ["Ga", 0.5, 0.0, 0.5057], ["Ga", 0.6667, 0.3333, 0.5057], ["Ga", 0.8333, 0.6667, 0.5057], ["Ga", 0.8333, 0.1667, 0.5057], ["N", 0.1667, 0.6667, 0.4915], ["N", 0.3333, 1.0, 0.4915], ["N", 0.1667, 0.1667, 0.4915], ["N", 0.3333, 0.5, 0.4915], ["N", 0.5, 0.8333, 0.4915], ["N", 0.5, 0.3333, 0.4915], ["N", 0.6667, 0.6667, 0.4915], ["N", 0.8333, 1.0, 0.4915], ["N", 0.6667, 0.1667, 0.4915], ["N", 0.8333, 0.5, 0.4915], ["N", 0.0, 0.8333, 0.4915], ["N", 1.0, 0.3333, 0.4915], ["Ga", 0.1667, 0.6667, 0.4482], ["Ga", 0.3333, 1.0, 0.4482], ["Ga", 0.1667, 0.1667, 0.4482], ["Ga", 0.3333, 0.5, 0.4482], ["Ga", 0.5, 0.8333, 0.4482], ["Ga", 0.5, 0.3333, 0.4482], ["Ga", 0.6667, 0.6667, 0.4482], ["Ga", 0.8333, 1.0, 0.4482], ["Ga", 0.6667, 0.1667, 0.4482], ["Ga", 0.8333, 0.5, 0.4482], ["Ga", 0.0, 0.8333, 0.4482], ["Ga", 1.0, 0.3333, 0.4482], ["N", 0.0, 0.5, 0.4341], ["N", 0.1667, 0.8333, 0.4341], ["N", 0.0, 0.0, 0.4341], ["N", 0.1667, 0.3333, 0.4341], ["N", 0.3333, 0.6667, 0.4341], ["N", 0.3333, 0.1667, 0.4341], ["N", 0.5, 0.5, 0.4341], ["N", 0.6667, 0.8333, 0.4341], ["N", 0.5, 0.0, 0.4341], ["N", 0.6667, 0.3333, 0.4341], ["N", 0.8333, 0.6667, 0.4341], ["N", 0.8333, 0.1667, 0.4341], ["Ga", 0.0, 0.5, 0.3908], ["Ga", 0.1667, 0.8333, 0.3908], ["Ga", 0.0, 0.0, 0.3908], ["Ga", 0.1667, 0.3333, 0.3908], ["Ga", 0.3333, 0.6667, 0.3908], ["Ga", 0.3333, 0.1667, 0.3908], ["Ga", 0.5, 0.5, 0.3908], ["Ga", 0.6667, 0.8333, 0.3908], ["Ga", 0.5, 0.0, 0.3908], ["Ga", 0.6667, 0.3333, 0.3908], ["Ga", 0.8333, 0.6667, 0.3908], ["Ga", 0.8333, 0.1667, 0.3908], ["N", 0.1667, 0.6667, 0.3766], ["N", 0.3333, 1.0, 0.3766], ["N", 0.1667, 0.1667, 0.3766], ["N", 0.3333, 0.5, 0.3766], ["N", 0.5, 0.8333, 0.3766], ["N", 0.5, 0.3333, 0.3766], ["N", 0.6667, 0.6667, 0.3766], ["N", 0.8333, 1.0, 0.3766], ["N", 0.6667, 0.1667, 0.3766], ["N", 0.8333, 0.5, 0.3766], ["N", 0.0, 0.8333, 0.3766], ["N", 1.0, 0.3333, 0.3766], ["H", 0.3333, 1.0, 0.3541], ["H", 0.1667, 0.1667, 0.3541], ["H", 0.3333, 0.5, 0.3541], ["H", 0.5, 0.8333, 0.3541], ["H", 0.6667, 0.6667, 0.3541], ["H", 0.6667, 0.1667, 0.3541], ["H", 0.8333, 0.5, 0.3541], ["H", 0.0, 0.8333, 0.3541], ["H", 1.0, 0.3333, 0.3541], ["Ga", 0.993, 0.5016, 0.9997], ["Ga", 0.1636, 0.8361, 0.0001], ["Ga", 0.9949, 0.0003, 0.9991], ["Ga", 0.1587, 0.3332, 0.0023], ["Ga", 0.3281, 0.67, 0.9979], ["Ga", 0.329, 0.1708, 0.0011], ["Ga", 0.4898, 0.5002, 0.9991], ["Ga", 0.6596, 0.8398, 0.9974], ["Ga", 0.4962, 0.0047, 0.0015], ["Ga", 0.6611, 0.3349, 0.0023], ["Ga", 0.832, 0.6715, 0.0016], ["Ga", 0.8284, 0.1699, 0.001], ["N", 0.1597, 0.6681, 0.0133], ["N", 0.3299, 0.0043, 0.0144], ["N", 0.1607, 0.166, 0.0146], ["N", 0.3264, 0.5025, 0.0143], ["N", 0.4958, 0.8366, 0.014], ["N", 0.494, 0.3364, 0.0142], ["N", 0.6598, 0.6703, 0.0114], ["N", 0.8294, 0.001, 0.013], ["N", 0.6636, 0.1706, 0.0155], ["N", 0.8284, 0.5024, 0.0153], ["N", 0.9979, 0.8374, 0.0146], ["N", 0.9938, 0.3363, 0.0146], ["Ga", 0.1661, 0.6667, 0.0568], ["Ga", 0.333, 0.0004, 0.0576], ["Ga", 0.1656, 0.166, 0.0577], ["Ga", 0.3327, 0.501, 0.0572], ["Ga", 0.4996, 0.8332, 0.057], ["Ga", 0.499, 0.3338, 0.0576], ["Ga", 0.6653, 0.6674, 0.0565], ["Ga", 0.8329, 0.9996, 0.0568], ["Ga", 0.6665, 0.1671, 0.0581], ["Ga", 0.8335, 0.5004, 0.0579], ["Ga", 0.0004, 0.8343, 0.0575], ["Ga", 0.999, 0.334, 0.0577], ["N", 0.0, 0.5, 0.0716], ["N", 0.1667, 0.8333, 0.0716], ["N", 0.0, 0.0, 0.0716], ["N", 0.1667, 0.3333, 0.0716], ["N", 0.3333, 0.6667, 0.0716], ["N", 0.3333, 0.1667, 0.0716], ["N", 0.5, 0.5, 0.0716], ["N", 0.6667, 0.8333, 0.0716], ["N", 0.5, 0.0, 0.0716], ["N", 0.6667, 0.3333, 0.0716], ["N", 0.8333, 0.6667, 0.0716], ["N", 0.8333, 0.1667, 0.0716], ["Ga", 0.0, 0.5, 0.1149], ["Ga", 0.1667, 0.8333, 0.1149], ["Ga", 0.0, 0.0, 0.1149], ["Ga", 0.1667, 0.3333, 0.1149], ["Ga", 0.3333, 0.6667, 0.1149], ["Ga", 0.3333, 0.1667, 0.1149], ["Ga", 0.5, 0.5, 0.1149], ["Ga", 0.6667, 0.8333, 0.1149], ["Ga", 0.5, 0.0, 0.1149], ["Ga", 0.6667, 0.3333, 0.1149], ["Ga", 0.8333, 0.6667, 0.1149], ["Ga", 0.8333, 0.1667, 0.1149], ["N", 0.1667, 0.6667, 0.129], ["N", 0.3333, 1.0, 0.129], ["N", 0.1667, 0.1667, 0.129], ["N", 0.3333, 0.5, 0.129], ["N", 0.5, 0.8333, 0.129], ["N", 0.5, 0.3333, 0.129], ["N", 0.6667, 0.6667, 0.129], ["N", 0.8333, 1.0, 0.129], ["N", 0.6667, 0.1667, 0.129], ["N", 0.8333, 0.5, 0.129], ["N", 0.0, 0.8333, 0.129], ["N", 1.0, 0.3333, 0.129], ["Ga", 0.1667, 0.6667, 0.1723], ["Ga", 0.3333, 1.0, 0.1723], ["Ga", 0.1667, 0.1667, 0.1723], ["Ga", 0.3333, 0.5, 0.1723], ["Ga", 0.5, 0.8333, 0.1723], ["Ga", 0.5, 0.3333, 0.1723], ["Ga", 0.6667, 0.6667, 0.1723], ["Ga", 0.8333, 1.0, 0.1723], ["Ga", 0.6667, 0.1667, 0.1723], ["Ga", 0.8333, 0.5, 0.1723], ["Ga", 0.0, 0.8333, 0.1723], ["Ga", 1.0, 0.3333, 0.1723], ["N", 0.0, 0.5, 0.1865], ["N", 0.1667, 0.8333, 0.1865], ["N", 0.0, 0.0, 0.1865], ["N", 0.1667, 0.3333, 0.1865], ["N", 0.3333, 0.6667, 0.1865], ["N", 0.3333, 0.1667, 0.1865], ["N", 0.5, 0.5, 0.1865], ["N", 0.6667, 0.8333, 0.1865], ["N", 0.5, 0.0, 0.1865], ["N", 0.6667, 0.3333, 0.1865], ["N", 0.8333, 0.6667, 0.1865], ["N", 0.8333, 0.1667, 0.1865], ["Ga", 0.0, 0.5, 0.2298], ["Ga", 0.1667, 0.8333, 0.2298], ["Ga", 0.0, 0.0, 0.2298], ["Ga", 0.1667, 0.3333, 0.2298], ["Ga", 0.3333, 0.6667, 0.2298], ["Ga", 0.3333, 0.1667, 0.2298], ["Ga", 0.5, 0.5, 0.2298], ["Ga", 0.6667, 0.8333, 0.2298], ["Ga", 0.5, 0.0, 0.2298], ["Ga", 0.6667, 0.3333, 0.2298], ["Ga", 0.8333, 0.6667, 0.2298], ["Ga", 0.8333, 0.1667, 0.2298], ["N", 0.1667, 0.6667, 0.2439], ["N", 0.3333, 1.0, 0.2439], ["N", 0.1667, 0.1667, 0.2439], ["N", 0.3333, 0.5, 0.2439], ["N", 0.5, 0.8333, 0.2439], ["N", 0.5, 0.3333, 0.2439], ["N", 0.6667, 0.6667, 0.2439], ["N", 0.8333, 1.0, 0.2439], ["N", 0.6667, 0.1667, 0.2439], ["N", 0.8333, 0.5, 0.2439], ["N", 0.0, 0.8333, 0.2439], ["N", 1.0, 0.3333, 0.2439], ["H", 0.3333, 1.0, 0.2665], ["H", 0.1667, 0.1667, 0.2665], ["H", 0.3333, 0.5, 0.2665], ["H", 0.5, 0.8333, 0.2665], ["H", 0.6667, 0.6667, 0.2665], ["H", 0.6667, 0.1667, 0.2665], ["H", 0.8333, 0.5, 0.2665], ["H", 0.0, 0.8333, 0.2665], ["H", 1.0, 0.3333, 0.2665], ["O", 0.9757, 0.2131, 0.735], ["O", 0.7769, 0.1474, 0.9061], ["O", 0.4221, 0.7701, 0.7486], ["Ta", 0.3076, 0.5816, 0.7335], ["O", 0.2291, 0.8857, 0.7613], ["O", 0.6306, 0.7477, 0.7699], ["O", 0.5052, 0.9441, 0.7925], ["O", 0.1847, 0.8853, 0.9602], ["O", 0.8474, 0.1685, 0.6657], ["O", 0.6285, 0.8303, 0.8306], ["O", 0.4106, 0.1345, 0.7977], ["Ta", 0.918, 0.8095, 0.6886], ["O", 0.2172, 0.1566, 0.7053], ["O", 0.9759, 0.2348, 0.802], ["Ta", 0.427, 0.7727, 0.83], ["O", 0.97, 0.4311, 0.7705], ["Ho", 0.8566, 0.0131, 0.8229], ["Ta", 0.9878, 0.56, 0.8731], ["O", 0.684, 0.3372, 0.662], ["O", 0.5031, 0.6552, 0.7111], ["O", 0.4216, 0.0491, 0.7081], ["O", 0.996, 0.5087, 0.6611], ["Ta", 0.7664, 0.2432, 0.8677], ["O", 0.7296, 0.3544, 0.8414], ["Ta", 0.3723, 0.3498, 0.6878], ["Ta", 0.4104, 0.0358, 0.8803], ["O", 0.6082, 0.506, 0.7877], ["O", 0.8561, 0.4368, 0.9055], ["O", 0.2131, 0.4543, 0.9154], ["Ta", 0.2851, 0.3565, 0.9351], ["O", 0.659, 0.3639, 0.9615], ["O", 0.9695, 0.3664, 0.8691], ["Ta", 0.6175, 0.6647, 0.8076], ["O", 0.6844, 0.1364, 0.7509], ["O", 0.4808, 0.9412, 0.9067], ["Ta", 0.5623, 0.5443, 0.8878], ["O", 0.9271, 0.6608, 0.7834], ["O", 0.9064, 0.6694, 0.8634], ["Ta", 0.9701, 0.7264, 0.8212], ["O", 0.7435, 0.1026, 0.8446], ["Ho", 0.0533, 0.6806, 0.7452], ["O", 0.5797, 0.1969, 0.8857], ["Ta", 0.5419, 0.7999, 0.6819], ["O", 0.1311, 0.6663, 0.8972], ["O", 0.0833, 0.866, 0.7111], ["O", 0.0427, 0.0612, 0.8515], ["Ta", 0.2628, 0.0201, 0.6908], ["O", 0.5856, 0.5352, 0.8465], ["O", 0.8272, 0.3522, 0.7111], ["O", 0.8123, 0.1709, 0.9602], ["O", 0.436, 0.4702, 0.9592], ["O", 0.2259, 0.3488, 0.8453], ["Ho", 0.3374, 0.6943, 0.9131], ["O", 0.6278, 0.9397, 0.7145], ["O", 0.5181, 0.4015, 0.7147], ["Ta", 0.3183, 0.9403, 0.7961], ["O", 0.165, 0.6057, 0.7202], ["O", 0.4039, 0.3762, 0.8987], ["O", 0.5446, 0.9709, 0.6619], ["O", 0.7969, 0.8115, 0.7147], ["Ta", 0.1682, 0.0175, 0.9389], ["Ho", 0.6525, 0.1404, 0.6971], ["Ta", 0.885, 0.2381, 0.7654], ["O", 0.34, 0.6783, 0.8628], ["O", 0.3599, 0.1732, 0.8564], ["O", 0.703, 0.553, 0.9116], ["O", 0.8597, 0.6128, 0.7141], ["O", 0.2705, 0.4174, 0.7096], ["O", 0.8436, 0.6558, 0.6602], ["Ho", 0.0325, 0.1936, 0.6906], ["O", 0.6552, 0.8849, 0.9566], ["Ho", 0.9751, 0.3266, 0.9285], ["Ho", 0.1404, 0.4606, 0.8095], ["O", 0.4234, 0.6067, 0.813], ["O", 0.5311, 0.6789, 0.9008], ["Ta", 0.801, 0.5049, 0.9409], ["O", 0.035, 0.5846, 0.8316], ["O", 0.1284, 0.3032, 0.9616], ["O", 0.8611, 0.6696, 0.9614], ["O", 0.0064, 0.9911, 0.9576], ["Ho", 0.6522, 0.6013, 0.7369], ["Ta", 0.6055, 0.9298, 0.7588], ["O", 0.9871, 0.9765, 0.6647], ["O", 0.5252, 0.0529, 0.9616], ["Ta", 0.8421, 0.4751, 0.6831], ["O", 0.4856, 0.4773, 0.659], ["O", 0.6818, 0.8071, 0.6588], ["O", 0.3746, 0.6903, 0.6613], ["O", 0.2417, 0.9872, 0.9016], ["O", 0.7863, 0.0093, 0.7773], ["O", 0.9544, 0.4766, 0.9587], ["O", 0.2502, 0.4874, 0.7684], ["O", 0.3043, 0.1808, 0.9584], ["O", 0.2715, 0.7325, 0.8056], ["Ta", 0.2059, 0.2009, 0.8662], ["Ta", 0.6456, 0.0278, 0.9377], ["O", 0.1934, 0.3092, 0.6592], ["O", 0.3618, 0.179, 0.6616], ["O", 0.8258, 0.7808, 0.8187], ["O", 0.1591, 0.1771, 0.91], ["O", 0.2003, 0.8856, 0.66], ["Ho", 0.5413, 0.3277, 0.8211], ["O", 0.3279, 0.6864, 0.959], ["O", 0.1433, 0.8869, 0.8197], ["O", 0.4052, 0.9439, 0.8455]]}, "structure_after_r2scan": {"lattice_angstrom": [[9.567, 5.524, 0.0], [-9.567, 5.524, 0.0], [0.0, 0.0, 45.212]], "sites_fractional": [["Ga", 0.004, 0.499, 0.6206], ["Ga", 0.1749, 0.8375, 0.6206], ["Ga", 0.0018, 0.9972, 0.6215], ["Ga", 0.1725, 0.3309, 0.6199], ["Ga", 0.3375, 0.6652, 0.6209], ["Ga", 0.3395, 0.1659, 0.6201], ["Ga", 0.5007, 0.4975, 0.6194], ["Ga", 0.6719, 0.8294, 0.6185], ["Ga", 0.5079, 0.9926, 0.6227], ["Ga", 0.6674, 0.3302, 0.6201], ["Ga", 0.8357, 0.6628, 0.6183], ["Ga", 0.8361, 0.1654, 0.6251], ["N", 0.1707, 0.6676, 0.6075], ["N", 0.3449, 0.0011, 0.6067], ["N", 0.1689, 0.1597, 0.6063], ["N", 0.3349, 0.4996, 0.6057], ["N", 0.5044, 0.829, 0.6056], ["N", 0.5035, 0.332, 0.6057], ["N", 0.6693, 0.662, 0.6053], ["N", 0.8376, 0.0009, 0.6074], ["N", 0.6707, 0.1639, 0.608], ["N", 0.8357, 0.4962, 0.6059], ["N", 0.0038, 0.8325, 0.6067], ["N", 0.0026, 0.3308, 0.6077], ["Ga", 0.1674, 0.6668, 0.5637], ["Ga", 0.3359, 0.0006, 0.5636], ["Ga", 0.1668, 0.1654, 0.5633], ["Ga", 0.3333, 0.5003, 0.563], ["Ga", 0.5001, 0.8331, 0.5631], ["Ga", 0.5006, 0.3331, 0.5629], ["Ga", 0.6665, 0.6658, 0.5626], ["Ga", 0.8344, 0.0014, 0.5639], ["Ga", 0.6673, 0.1656, 0.5643], ["Ga", 0.8334, 0.499, 0.5629], ["Ga", 0.0009, 0.8341, 0.5633], ["Ga", 0.9996, 0.3322, 0.5641], ["N", 0.0, 0.5, 0.549], ["N", 0.1667, 0.8333, 0.549], ["N", 0.0, 0.0, 0.549], ["N", 0.1667, 0.3333, 0.549], ["N", 0.3333, 0.6667, 0.549], ["N", 0.3333, 0.1667, 0.549], ["N", 0.5, 0.5, 0.549], ["N", 0.6667, 0.8333, 0.549], ["N", 0.5, 0.0, 0.549], ["N", 0.6667, 0.3333, 0.549], ["N", 0.8333, 0.6667, 0.549], ["N", 0.8333, 0.1667, 0.549], ["Ga", 0.0, 0.5, 0.5057], ["Ga", 0.1667, 0.8333, 0.5057], ["Ga", 0.0, 0.0, 0.5057], ["Ga", 0.1667, 0.3333, 0.5057], ["Ga", 0.3333, 0.6667, 0.5057], ["Ga", 0.3333, 0.1667, 0.5057], ["Ga", 0.5, 0.5, 0.5057], ["Ga", 0.6667, 0.8333, 0.5057], ["Ga", 0.5, 0.0, 0.5057], ["Ga", 0.6667, 0.3333, 0.5057], ["Ga", 0.8333, 0.6667, 0.5057], ["Ga", 0.8333, 0.1667, 0.5057], ["N", 0.1667, 0.6667, 0.4915], ["N", 0.3333, 1.0, 0.4915], ["N", 0.1667, 0.1667, 0.4915], ["N", 0.3333, 0.5, 0.4915], ["N", 0.5, 0.8333, 0.4915], ["N", 0.5, 0.3333, 0.4915], ["N", 0.6667, 0.6667, 0.4915], ["N", 0.8333, 1.0, 0.4915], ["N", 0.6667, 0.1667, 0.4915], ["N", 0.8333, 0.5, 0.4915], ["N", 0.0, 0.8333, 0.4915], ["N", 1.0, 0.3333, 0.4915], ["Ga", 0.1667, 0.6667, 0.4482], ["Ga", 0.3333, 1.0, 0.4482], ["Ga", 0.1667, 0.1667, 0.4482], ["Ga", 0.3333, 0.5, 0.4482], ["Ga", 0.5, 0.8333, 0.4482], ["Ga", 0.5, 0.3333, 0.4482], ["Ga", 0.6667, 0.6667, 0.4482], ["Ga", 0.8333, 1.0, 0.4482], ["Ga", 0.6667, 0.1667, 0.4482], ["Ga", 0.8333, 0.5, 0.4482], ["Ga", 0.0, 0.8333, 0.4482], ["Ga", 1.0, 0.3333, 0.4482], ["N", 0.0, 0.5, 0.4341], ["N", 0.1667, 0.8333, 0.4341], ["N", 0.0, 0.0, 0.4341], ["N", 0.1667, 0.3333, 0.4341], ["N", 0.3333, 0.6667, 0.4341], ["N", 0.3333, 0.1667, 0.4341], ["N", 0.5, 0.5, 0.4341], ["N", 0.6667, 0.8333, 0.4341], ["N", 0.5, 0.0, 0.4341], ["N", 0.6667, 0.3333, 0.4341], ["N", 0.8333, 0.6667, 0.4341], ["N", 0.8333, 0.1667, 0.4341], ["Ga", 0.0, 0.5, 0.3908], ["Ga", 0.1667, 0.8333, 0.3908], ["Ga", 0.0, 0.0, 0.3908], ["Ga", 0.1667, 0.3333, 0.3908], ["Ga", 0.3333, 0.6667, 0.3908], ["Ga", 0.3333, 0.1667, 0.3908], ["Ga", 0.5, 0.5, 0.3908], ["Ga", 0.6667, 0.8333, 0.3908], ["Ga", 0.5, 0.0, 0.3908], ["Ga", 0.6667, 0.3333, 0.3908], ["Ga", 0.8333, 0.6667, 0.3908], ["Ga", 0.8333, 0.1667, 0.3908], ["N", 0.1667, 0.6667, 0.3766], ["N", 0.3333, 1.0, 0.3766], ["N", 0.1667, 0.1667, 0.3766], ["N", 0.3333, 0.5, 0.3766], ["N", 0.5, 0.8333, 0.3766], ["N", 0.5, 0.3333, 0.3766], ["N", 0.6667, 0.6667, 0.3766], ["N", 0.8333, 1.0, 0.3766], ["N", 0.6667, 0.1667, 0.3766], ["N", 0.8333, 0.5, 0.3766], ["N", 0.0, 0.8333, 0.3766], ["N", 1.0, 0.3333, 0.3766], ["H", 0.3333, 1.0, 0.3541], ["H", 0.1667, 0.1667, 0.3541], ["H", 0.3333, 0.5, 0.3541], ["H", 0.5, 0.8333, 0.3541], ["H", 0.6667, 0.6667, 0.3541], ["H", 0.6667, 0.1667, 0.3541], ["H", 0.8333, 0.5, 0.3541], ["H", 0.0, 0.8333, 0.3541], ["H", 1.0, 0.3333, 0.3541], ["Ga", 0.9944, 0.5007, 0.9996], ["Ga", 0.1649, 0.8361, 1.0], ["Ga", 0.9963, 0.0002, 0.9991], ["Ga", 0.1604, 0.3329, 0.0022], ["Ga", 0.3297, 0.6699, 0.9975], ["Ga", 0.33, 0.1701, 0.001], ["Ga", 0.4908, 0.5, 0.9988], ["Ga", 0.6613, 0.8397, 0.9971], ["Ga", 0.4984, 0.0049, 0.001], ["Ga", 0.6625, 0.3347, 0.0017], ["Ga", 0.8332, 0.6705, 0.001], ["Ga", 0.8297, 0.1694, 0.0009], ["N", 0.1612, 0.668, 0.0132], ["N", 0.3318, 0.0042, 0.0142], ["N", 0.1621, 0.1658, 0.0148], ["N", 0.3278, 0.5022, 0.0142], ["N", 0.4975, 0.8368, 0.0137], ["N", 0.4956, 0.3363, 0.014], ["N", 0.6614, 0.67, 0.0112], ["N", 0.8305, 0.0006, 0.0131], ["N", 0.6651, 0.1709, 0.0154], ["N", 0.8297, 0.5019, 0.0151], ["N", 0.9985, 0.8364, 0.0145], ["N", 0.9953, 0.3358, 0.0147], ["Ga", 0.1662, 0.6667, 0.0567], ["Ga", 0.3333, 0.0005, 0.0575], ["Ga", 0.1657, 0.166, 0.0577], ["Ga", 0.3328, 0.501, 0.0571], ["Ga", 0.4997, 0.8334, 0.0568], ["Ga", 0.4993, 0.3339, 0.0574], ["Ga", 0.6655, 0.6675, 0.0563], ["Ga", 0.8329, 0.9995, 0.0568], ["Ga", 0.6666, 0.1672, 0.058], ["Ga", 0.8335, 0.5003, 0.0577], ["Ga", 0.0003, 0.8341, 0.0574], ["Ga", 0.9992, 0.334, 0.0577], ["N", 0.0, 0.5, 0.0716], ["N", 0.1667, 0.8333, 0.0716], ["N", 0.0, 0.0, 0.0716], ["N", 0.1667, 0.3333, 0.0716], ["N", 0.3333, 0.6667, 0.0716], ["N", 0.3333, 0.1667, 0.0716], ["N", 0.5, 0.5, 0.0716], ["N", 0.6667, 0.8333, 0.0716], ["N", 0.5, 0.0, 0.0716], ["N", 0.6667, 0.3333, 0.0716], ["N", 0.8333, 0.6667, 0.0716], ["N", 0.8333, 0.1667, 0.0716], ["Ga", 0.0, 0.5, 0.1149], ["Ga", 0.1667, 0.8333, 0.1149], ["Ga", 0.0, 0.0, 0.1149], ["Ga", 0.1667, 0.3333, 0.1149], ["Ga", 0.3333, 0.6667, 0.1149], ["Ga", 0.3333, 0.1667, 0.1149], ["Ga", 0.5, 0.5, 0.1149], ["Ga", 0.6667, 0.8333, 0.1149], ["Ga", 0.5, 0.0, 0.1149], ["Ga", 0.6667, 0.3333, 0.1149], ["Ga", 0.8333, 0.6667, 0.1149], ["Ga", 0.8333, 0.1667, 0.1149], ["N", 0.1667, 0.6667, 0.129], ["N", 0.3333, 1.0, 0.129], ["N", 0.1667, 0.1667, 0.129], ["N", 0.3333, 0.5, 0.129], ["N", 0.5, 0.8333, 0.129], ["N", 0.5, 0.3333, 0.129], ["N", 0.6667, 0.6667, 0.129], ["N", 0.8333, 1.0, 0.129], ["N", 0.6667, 0.1667, 0.129], ["N", 0.8333, 0.5, 0.129], ["N", 0.0, 0.8333, 0.129], ["N", 1.0, 0.3333, 0.129], ["Ga", 0.1667, 0.6667, 0.1723], ["Ga", 0.3333, 1.0, 0.1723], ["Ga", 0.1667, 0.1667, 0.1723], ["Ga", 0.3333, 0.5, 0.1723], ["Ga", 0.5, 0.8333, 0.1723], ["Ga", 0.5, 0.3333, 0.1723], ["Ga", 0.6667, 0.6667, 0.1723], ["Ga", 0.8333, 1.0, 0.1723], ["Ga", 0.6667, 0.1667, 0.1723], ["Ga", 0.8333, 0.5, 0.1723], ["Ga", 0.0, 0.8333, 0.1723], ["Ga", 1.0, 0.3333, 0.1723], ["N", 0.0, 0.5, 0.1865], ["N", 0.1667, 0.8333, 0.1865], ["N", 0.0, 0.0, 0.1865], ["N", 0.1667, 0.3333, 0.1865], ["N", 0.3333, 0.6667, 0.1865], ["N", 0.3333, 0.1667, 0.1865], ["N", 0.5, 0.5, 0.1865], ["N", 0.6667, 0.8333, 0.1865], ["N", 0.5, 0.0, 0.1865], ["N", 0.6667, 0.3333, 0.1865], ["N", 0.8333, 0.6667, 0.1865], ["N", 0.8333, 0.1667, 0.1865], ["Ga", 0.0, 0.5, 0.2298], ["Ga", 0.1667, 0.8333, 0.2298], ["Ga", 0.0, 0.0, 0.2298], ["Ga", 0.1667, 0.3333, 0.2298], ["Ga", 0.3333, 0.6667, 0.2298], ["Ga", 0.3333, 0.1667, 0.2298], ["Ga", 0.5, 0.5, 0.2298], ["Ga", 0.6667, 0.8333, 0.2298], ["Ga", 0.5, 0.0, 0.2298], ["Ga", 0.6667, 0.3333, 0.2298], ["Ga", 0.8333, 0.6667, 0.2298], ["Ga", 0.8333, 0.1667, 0.2298], ["N", 0.1667, 0.6667, 0.2439], ["N", 0.3333, 1.0, 0.2439], ["N", 0.1667, 0.1667, 0.2439], ["N", 0.3333, 0.5, 0.2439], ["N", 0.5, 0.8333, 0.2439], ["N", 0.5, 0.3333, 0.2439], ["N", 0.6667, 0.6667, 0.2439], ["N", 0.8333, 1.0, 0.2439], ["N", 0.6667, 0.1667, 0.2439], ["N", 0.8333, 0.5, 0.2439], ["N", 0.0, 0.8333, 0.2439], ["N", 1.0, 0.3333, 0.2439], ["H", 0.3333, 1.0, 0.2665], ["H", 0.1667, 0.1667, 0.2665], ["H", 0.3333, 0.5, 0.2665], ["H", 0.5, 0.8333, 0.2665], ["H", 0.6667, 0.6667, 0.2665], ["H", 0.6667, 0.1667, 0.2665], ["H", 0.8333, 0.5, 0.2665], ["H", 0.0, 0.8333, 0.2665], ["H", 1.0, 0.3333, 0.2665], ["O", 0.9761, 0.2048, 0.7351], ["O", 0.7865, 0.1481, 0.9061], ["O", 0.4128, 0.7581, 0.7494], ["Ta", 0.2915, 0.5704, 0.7353], ["O", 0.2354, 0.8921, 0.7589], ["O", 0.6254, 0.7387, 0.7698], ["O", 0.5054, 0.9386, 0.792], ["O", 0.1856, 0.8838, 0.9601], ["O", 0.844, 0.1662, 0.6659], ["O", 0.6264, 0.8208, 0.831], ["O", 0.4127, 0.1277, 0.7967], ["Ta", 0.9038, 0.8081, 0.6879], ["O", 0.2122, 0.1562, 0.7047], ["O", 0.992, 0.2002, 0.8022], ["Ta", 0.4238, 0.7641, 0.8304], ["O", 0.9451, 0.3851, 0.78], ["Ho", 0.8617, 0.9959, 0.8247], ["Ta", 0.0009, 0.5631, 0.8733], ["O", 0.6795, 0.3359, 0.6617], ["O", 0.4907, 0.6442, 0.7115], ["O", 0.4225, 0.0533, 0.7069], ["O", 0.9895, 0.5057, 0.6614], ["Ta", 0.7732, 0.2396, 0.8667], ["O", 0.7202, 0.3345, 0.8396], ["Ta", 0.3647, 0.3506, 0.6878], ["Ta", 0.4186, 0.0363, 0.8804], ["O", 0.6043, 0.4993, 0.7866], ["O", 0.8695, 0.4358, 0.905], ["O", 0.2154, 0.4531, 0.9152], ["Ta", 0.2866, 0.3548, 0.9349], ["O", 0.6641, 0.3592, 0.9608], ["O", 0.9745, 0.3677, 0.8655], ["Ta", 0.6133, 0.6549, 0.808], ["O", 0.6871, 0.1196, 0.7504], ["O", 0.4869, 0.9355, 0.9068], ["Ta", 0.5617, 0.5319, 0.8873], ["O", 0.9347, 0.6538, 0.782], ["O", 0.9124, 0.6643, 0.8633], ["Ta", 0.9728, 0.717, 0.8202], ["O", 0.757, 0.0971, 0.845], ["Ho", 0.0536, 0.7032, 0.7422], ["O", 0.5891, 0.1934, 0.887], ["Ta", 0.5334, 0.7899, 0.6821], ["O", 0.1416, 0.6743, 0.898], ["O", 0.074, 0.8682, 0.7094], ["O", 0.0464, 0.0435, 0.8538], ["Ta", 0.2619, 0.0227, 0.6901], ["O", 0.5828, 0.5235, 0.8458], ["O", 0.8186, 0.3465, 0.7112], ["O", 0.8165, 0.1695, 0.9602], ["O", 0.4379, 0.4676, 0.9591], ["O", 0.2212, 0.3301, 0.8469], ["Ho", 0.3437, 0.6925, 0.9128], ["O", 0.6129, 0.9265, 0.7146], ["O", 0.5079, 0.3971, 0.715], ["Ta", 0.3175, 0.9343, 0.7947], ["O", 0.1473, 0.5966, 0.7235], ["O", 0.4037, 0.3643, 0.8991], ["O", 0.544, 0.9659, 0.6619], ["O", 0.7844, 0.8065, 0.715], ["Ta", 0.1683, 0.016, 0.9389], ["Ho", 0.6521, 0.1321, 0.6978], ["Ta", 0.8817, 0.2039, 0.7678], ["O", 0.3339, 0.6678, 0.8628], ["O", 0.3705, 0.1703, 0.8557], ["O", 0.7051, 0.5415, 0.9103], ["O", 0.8502, 0.6122, 0.7137], ["O", 0.2553, 0.4114, 0.7098], ["O", 0.8411, 0.6561, 0.6597], ["Ho", 0.0295, 0.1943, 0.6904], ["O", 0.6594, 0.8826, 0.9562], ["Ho", 0.9785, 0.3219, 0.9291], ["Ho", 0.1191, 0.4268, 0.8113], ["O", 0.4206, 0.5993, 0.8129], ["O", 0.5303, 0.6667, 0.9], ["Ta", 0.8056, 0.5005, 0.9402], ["O", 0.0416, 0.5836, 0.8313], ["O", 0.1305, 0.3033, 0.9618], ["O", 0.8596, 0.6636, 0.9608], ["O", 0.0076, 0.9906, 0.9579], ["Ho", 0.6434, 0.594, 0.7366], ["Ta", 0.599, 0.9135, 0.7592], ["O", 0.9809, 0.9773, 0.6643], ["O", 0.5295, 0.0495, 0.9612], ["Ta", 0.8351, 0.4706, 0.6835], ["O", 0.4813, 0.478, 0.6591], ["O", 0.6777, 0.8005, 0.6594], ["O", 0.3663, 0.6849, 0.6614], ["O", 0.2509, 0.9968, 0.9016], ["O", 0.7794, 0.9929, 0.7798], ["O", 0.9585, 0.4735, 0.9586], ["O", 0.2361, 0.4754, 0.7699], ["O", 0.3047, 0.1775, 0.9587], ["O", 0.2749, 0.7363, 0.8055], ["Ta", 0.2098, 0.1866, 0.8677], ["Ta", 0.6503, 0.0257, 0.9372], ["O", 0.1889, 0.311, 0.659], ["O", 0.3566, 0.1816, 0.6613], ["O", 0.8235, 0.7666, 0.8183], ["O", 0.1556, 0.1737, 0.9111], ["O", 0.2025, 0.8882, 0.6596], ["Ho", 0.5396, 0.3195, 0.8191], ["O", 0.3323, 0.6839, 0.9586], ["O", 0.1417, 0.8822, 0.8178], ["O", 0.4136, 0.9414, 0.8463]]}, "definitions": "The barrier for holes is the channel's valence edge less the insulator's, and that for electrons is the insulator's conduction edge less the channel's. By our own rule, the glass's valence edge passes over one filled level for every 20 anions, which in oxides usually puts it 0.2 to 0.7 eV under the highest, and with nitrogen can put it further. Its conduction edge passes over up to as many empty levels that are spread over fewer than ten atoms.", "run_times": ["r²SCAN and HSE06 on the channel's crystal in our DFT code (4 atoms): 11 s on 16 vCPUs (Intel Xeon).", "melt, quench and vibrations of the glass with PET-MAD, 6 runs (96 atoms): 1,197 to 1,975 s each on 4 vCPUs (AMD EPYC).", "r²SCAN relaxation of the glass in our DFT code, 6 runs (96 atoms): 202 to 640 s each on 16 vCPUs (AMD EPYC, Intel Xeon).", "levels of the glass in our DFT code, once with HSE06 and twice with dielectric-dependent PBE0, 6 runs (96 atoms): 179 to 404 s each on 16 vCPUs (AMD EPYC, Intel Xeon).", "melt and quench of the insulator on the channel with PET-MAD, 10 runs (273 atoms): 1,028 to 1,624 s each on 16 vCPUs (AMD EPYC).", "r²SCAN relaxation of the stack in our DFT code, 10 runs (363 atoms): 304 to 874 s each on 16 vCPUs (AMD EPYC, Intel Xeon)."]}